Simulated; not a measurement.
{"material": "amorphous Lu₀.₈Si₀.₂O₁.₆ on GaN", "family": "amorphous insulators on GaN and silicon carbide", "design": {"channel": "GaN", "host": "Lu", "guest": "Si", "share": 0.2, "nitrogen": 0}, "what": "one periodic stack of amorphous Lu₀.₈Si₀.₂O₁.₆ and GaN(0001), with two interfaces", "formula": "Ga120Lu32H18N120O73Si8", "method": "Quenched from the melt with the learned potential PET-MAD, and partly relaxed in r²SCAN with the channel's inner planes held. The barriers use this stack's line-up, HSE06 edges for the channel, and dielectric-dependent PBE0 edges for the vibrating glass. The channel is two mirrored halves, whose backs are capped with hydrogen and face each other across a gap.", "check_against_measurements": {"summary": "Barriers for holes were compared with 18 photoemission values from three groups, mostly of simple oxides on GaN. A change of insulator within one group's values was 0.63 eV off, against 1.03 eV for predicting no change, but among the metal oxides alone it was hardly better than predicting no change. Barriers for electrons failed the same check (1.6 eV off, no better than no change), and oxynitrides, the interface's own dipole and the other properties are unchecked.", "properties": {"barrier for holes": {"bar": "missed, with an error in a change of 0.63 eV, where 0.5 was allowed and predicting no change gives 1.03", "least_change_taken_as_resolved": "0.65 eV"}}, "failed": {"barrier for electrons": "an error in a change of 1.63 eV, against a bar of 0.50 and 1.60 for predicting no change"}}, "known_limit": "Against 12 measured cases on GaN and SiC, ten of this method's conduction edges were within about 0.8 eV, as often high as low. MgO's was about 3 eV too low, and that of an oxide of Al and Ti 1.5 eV too high. So a change in the barrier for electrons between insulators was no better than predicting none.", "caveats": ["By our own rule, a cell is partly crystallised if its cations' strongest Bragg peak is over half a perfect crystal's. Glassy ones have 0.15 to 0.4 of it, and some lie between.", "The hybrid's gaps of these glasses can miss those of real films by about 2 eV either way. Silica's is 9.9 eV against a measured 8.9 (Afanas'ev and Stesmans, 2000), and MgO's barriers on GaN are 2.3 eV for holes and 0.1 for electrons, against a measured 1.2 and 2.8 (Supardan and colleagues, 2019)."], "quench_ps": 13.8, "partly_crystallised": false, "strongest_bragg_peak_of_the_cations": 0.238, "barriers_ev": {"electrons": 1.612, "holes": 1.325}, "r2scan_gap_at_one_k_point_ev": 2.413, "largest_force_left_ev_angstrom": 0.047, "structure_from_learned_potential": {"lattice_angstrom": [[9.567, 5.524, 0.0], [-9.567, 5.524, 0.0], [0.0, 0.0, 44.896]], "sites_fractional": [["Ga", 0.9934, 0.5037, 0.6253], ["Ga", 0.1809, 0.8423, 0.6222], ["Ga", 0.0003, 0.0002, 0.6235], ["Ga", 0.1625, 0.3382, 0.6251], ["Ga", 0.335, 0.6718, 0.6264], ["Ga", 0.3345, 0.1721, 0.6224], ["Ga", 0.4993, 0.5023, 0.6246], ["Ga", 0.6665, 0.8329, 0.6259], ["Ga", 0.4781, 0.9911, 0.6237], ["Ga", 0.6603, 0.3342, 0.6244], ["Ga", 0.8331, 0.6704, 0.624], ["Ga", 0.8265, 0.165, 0.6269], ["N", 0.1647, 0.6638, 0.6111], ["N", 0.3322, 0.0126, 0.6058], ["N", 0.1648, 0.1726, 0.6108], ["N", 0.3303, 0.5027, 0.6113], ["N", 0.5014, 0.8355, 0.6111], ["N", 0.4986, 0.339, 0.6095], ["N", 0.666, 0.6693, 0.61], ["N", 0.8306, 0.0011, 0.6119], ["N", 0.6569, 0.1611, 0.613], ["N", 0.8287, 0.5005, 0.6102], ["N", 0.0059, 0.8345, 0.6107], ["N", 0.992, 0.3334, 0.612], ["Ga", 0.1667, 0.6656, 0.5672], ["Ga", 0.3336, 0.0016, 0.5644], ["Ga", 0.1667, 0.1677, 0.567], ["Ga", 0.3329, 0.5004, 0.5675], ["Ga", 0.5003, 0.8332, 0.5673], ["Ga", 0.5, 0.3343, 0.5665], ["Ga", 0.6663, 0.6669, 0.5669], ["Ga", 0.8322, 1.0, 0.5675], ["Ga", 0.6654, 0.1658, 0.5679], ["Ga", 0.833, 0.5002, 0.567], ["Ga", 0.001, 0.8333, 0.5669], ["Ga", 0.9988, 0.3333, 0.5677], ["N", 0.0, 0.5, 0.5528], ["N", 0.1667, 0.8333, 0.5528], ["N", 0.0, 0.0, 0.5528], ["N", 0.1667, 0.3333, 0.5528], ["N", 0.3333, 0.6667, 0.5528], ["N", 0.3333, 0.1667, 0.5528], ["N", 0.5, 0.5, 0.5528], ["N", 0.6667, 0.8333, 0.5528], ["N", 0.5, 0.0, 0.5528], ["N", 0.6667, 0.3333, 0.5528], ["N", 0.8333, 0.6667, 0.5528], ["N", 0.8333, 0.1667, 0.5528], ["Ga", 0.0, 0.5, 0.5092], ["Ga", 0.1667, 0.8333, 0.5092], ["Ga", 0.0, 0.0, 0.5092], ["Ga", 0.1667, 0.3333, 0.5092], ["Ga", 0.3333, 0.6667, 0.5092], ["Ga", 0.3333, 0.1667, 0.5092], ["Ga", 0.5, 0.5, 0.5092], ["Ga", 0.6667, 0.8333, 0.5092], ["Ga", 0.5, 0.0, 0.5092], ["Ga", 0.6667, 0.3333, 0.5092], ["Ga", 0.8333, 0.6667, 0.5092], ["Ga", 0.8333, 0.1667, 0.5092], ["N", 0.1667, 0.6667, 0.495], ["N", 0.3333, 1.0, 0.495], ["N", 0.1667, 0.1667, 0.495], ["N", 0.3333, 0.5, 0.495], ["N", 0.5, 0.8333, 0.495], ["N", 0.5, 0.3333, 0.495], ["N", 0.6667, 0.6667, 0.495], ["N", 0.8333, 1.0, 0.495], ["N", 0.6667, 0.1667, 0.495], ["N", 0.8333, 0.5, 0.495], ["N", 0.0, 0.8333, 0.495], ["N", 1.0, 0.3333, 0.495], ["Ga", 0.1667, 0.6667, 0.4514], ["Ga", 0.3333, 1.0, 0.4514], ["Ga", 0.1667, 0.1667, 0.4514], ["Ga", 0.3333, 0.5, 0.4514], ["Ga", 0.5, 0.8333, 0.4514], ["Ga", 0.5, 0.3333, 0.4514], ["Ga", 0.6667, 0.6667, 0.4514], ["Ga", 0.8333, 1.0, 0.4514], ["Ga", 0.6667, 0.1667, 0.4514], ["Ga", 0.8333, 0.5, 0.4514], ["Ga", 0.0, 0.8333, 0.4514], ["Ga", 1.0, 0.3333, 0.4514], ["N", 0.0, 0.5, 0.4371], ["N", 0.1667, 0.8333, 0.4371], ["N", 0.0, 0.0, 0.4371], ["N", 0.1667, 0.3333, 0.4371], ["N", 0.3333, 0.6667, 0.4371], ["N", 0.3333, 0.1667, 0.4371], ["N", 0.5, 0.5, 0.4371], ["N", 0.6667, 0.8333, 0.4371], ["N", 0.5, 0.0, 0.4371], ["N", 0.6667, 0.3333, 0.4371], ["N", 0.8333, 0.6667, 0.4371], ["N", 0.8333, 0.1667, 0.4371], ["Ga", 0.0, 0.5, 0.3935], ["Ga", 0.1667, 0.8333, 0.3935], ["Ga", 0.0, 0.0, 0.3935], ["Ga", 0.1667, 0.3333, 0.3935], ["Ga", 0.3333, 0.6667, 0.3935], ["Ga", 0.3333, 0.1667, 0.3935], ["Ga", 0.5, 0.5, 0.3935], ["Ga", 0.6667, 0.8333, 0.3935], ["Ga", 0.5, 0.0, 0.3935], ["Ga", 0.6667, 0.3333, 0.3935], ["Ga", 0.8333, 0.6667, 0.3935], ["Ga", 0.8333, 0.1667, 0.3935], ["N", 0.1667, 0.6667, 0.3793], ["N", 0.3333, 1.0, 0.3793], ["N", 0.1667, 0.1667, 0.3793], ["N", 0.3333, 0.5, 0.3793], ["N", 0.5, 0.8333, 0.3793], ["N", 0.5, 0.3333, 0.3793], ["N", 0.6667, 0.6667, 0.3793], ["N", 0.8333, 1.0, 0.3793], ["N", 0.6667, 0.1667, 0.3793], ["N", 0.8333, 0.5, 0.3793], ["N", 0.0, 0.8333, 0.3793], ["N", 1.0, 0.3333, 0.3793], ["H", 0.3333, 1.0, 0.3566], ["H", 0.1667, 0.1667, 0.3566], ["H", 0.3333, 0.5, 0.3566], ["H", 0.5, 0.8333, 0.3566], ["H", 0.6667, 0.6667, 0.3566], ["H", 0.6667, 0.1667, 0.3566], ["H", 0.8333, 0.5, 0.3566], ["H", 0.0, 0.8333, 0.3566], ["H", 1.0, 0.3333, 0.3566], ["Ga", 0.9969, 0.4981, 0.9992], ["Ga", 0.1644, 0.8274, 0.9999], ["Ga", 0.9928, 0.9902, 0.0017], ["Ga", 0.1615, 0.3275, 0.9983], ["Ga", 0.3303, 0.6602, 0.9983], ["Ga", 0.3322, 0.1629, 0.0018], ["Ga", 0.4921, 0.4921, 0.0019], ["Ga", 0.6655, 0.8353, 0.0002], ["Ga", 0.4969, 0.9984, 0.0014], ["Ga", 0.6658, 0.3328, 0.0006], ["Ga", 0.816, 0.6592, 0.9993], ["Ga", 0.8303, 0.1661, 0.0002], ["N", 0.1661, 0.6619, 0.0138], ["N", 0.3298, 0.9947, 0.0146], ["N", 0.1621, 0.1616, 0.014], ["N", 0.325, 0.4938, 0.0142], ["N", 0.4956, 0.8293, 0.0137], ["N", 0.498, 0.3293, 0.0156], ["N", 0.6555, 0.6656, 0.015], ["N", 0.8299, 0.9987, 0.0145], ["N", 0.6633, 0.1647, 0.0148], ["N", 0.8316, 0.5006, 0.0142], ["N", 0.9938, 0.8229, 0.0141], ["N", 0.9966, 0.3301, 0.0137], ["Ga", 0.1668, 0.6658, 0.0573], ["Ga", 0.3328, 0.999, 0.0581], ["Ga", 0.1662, 0.1669, 0.0576], ["Ga", 0.3318, 0.4994, 0.0576], ["Ga", 0.4993, 0.8321, 0.0576], ["Ga", 0.5003, 0.333, 0.0585], ["Ga", 0.6658, 0.6669, 0.0582], ["Ga", 0.8328, 0.9999, 0.0581], ["Ga", 0.6665, 0.1668, 0.0581], ["Ga", 0.8338, 0.5006, 0.0575], ["Ga", 0.9994, 0.8313, 0.0576], ["Ga", 0.0, 0.3331, 0.0573], ["N", 0.0, 0.5, 0.0721], ["N", 0.1667, 0.8333, 0.0721], ["N", 0.0, 0.0, 0.0721], ["N", 0.1667, 0.3333, 0.0721], ["N", 0.3333, 0.6667, 0.0721], ["N", 0.3333, 0.1667, 0.0721], ["N", 0.5, 0.5, 0.0721], ["N", 0.6667, 0.8333, 0.0721], ["N", 0.5, 0.0, 0.0721], ["N", 0.6667, 0.3333, 0.0721], ["N", 0.8333, 0.6667, 0.0721], ["N", 0.8333, 0.1667, 0.0721], ["Ga", 0.0, 0.5, 0.1157], ["Ga", 0.1667, 0.8333, 0.1157], ["Ga", 0.0, 0.0, 0.1157], ["Ga", 0.1667, 0.3333, 0.1157], ["Ga", 0.3333, 0.6667, 0.1157], ["Ga", 0.3333, 0.1667, 0.1157], ["Ga", 0.5, 0.5, 0.1157], ["Ga", 0.6667, 0.8333, 0.1157], ["Ga", 0.5, 0.0, 0.1157], ["Ga", 0.6667, 0.3333, 0.1157], ["Ga", 0.8333, 0.6667, 0.1157], ["Ga", 0.8333, 0.1667, 0.1157], ["N", 0.1667, 0.6667, 0.13], ["N", 0.3333, 1.0, 0.13], ["N", 0.1667, 0.1667, 0.13], ["N", 0.3333, 0.5, 0.13], ["N", 0.5, 0.8333, 0.13], ["N", 0.5, 0.3333, 0.13], ["N", 0.6667, 0.6667, 0.13], ["N", 0.8333, 1.0, 0.13], ["N", 0.6667, 0.1667, 0.13], ["N", 0.8333, 0.5, 0.13], ["N", 0.0, 0.8333, 0.13], ["N", 1.0, 0.3333, 0.13], ["Ga", 0.1667, 0.6667, 0.1735], ["Ga", 0.3333, 1.0, 0.1735], ["Ga", 0.1667, 0.1667, 0.1735], ["Ga", 0.3333, 0.5, 0.1735], ["Ga", 0.5, 0.8333, 0.1735], ["Ga", 0.5, 0.3333, 0.1735], ["Ga", 0.6667, 0.6667, 0.1735], ["Ga", 0.8333, 1.0, 0.1735], ["Ga", 0.6667, 0.1667, 0.1735], ["Ga", 0.8333, 0.5, 0.1735], ["Ga", 0.0, 0.8333, 0.1735], ["Ga", 1.0, 0.3333, 0.1735], ["N", 0.0, 0.5, 0.1878], ["N", 0.1667, 0.8333, 0.1878], ["N", 0.0, 0.0, 0.1878], ["N", 0.1667, 0.3333, 0.1878], ["N", 0.3333, 0.6667, 0.1878], ["N", 0.3333, 0.1667, 0.1878], ["N", 0.5, 0.5, 0.1878], ["N", 0.6667, 0.8333, 0.1878], ["N", 0.5, 0.0, 0.1878], ["N", 0.6667, 0.3333, 0.1878], ["N", 0.8333, 0.6667, 0.1878], ["N", 0.8333, 0.1667, 0.1878], ["Ga", 0.0, 0.5, 0.2314], ["Ga", 0.1667, 0.8333, 0.2314], ["Ga", 0.0, 0.0, 0.2314], ["Ga", 0.1667, 0.3333, 0.2314], ["Ga", 0.3333, 0.6667, 0.2314], ["Ga", 0.3333, 0.1667, 0.2314], ["Ga", 0.5, 0.5, 0.2314], ["Ga", 0.6667, 0.8333, 0.2314], ["Ga", 0.5, 0.0, 0.2314], ["Ga", 0.6667, 0.3333, 0.2314], ["Ga", 0.8333, 0.6667, 0.2314], ["Ga", 0.8333, 0.1667, 0.2314], ["N", 0.1667, 0.6667, 0.2456], ["N", 0.3333, 1.0, 0.2456], ["N", 0.1667, 0.1667, 0.2456], ["N", 0.3333, 0.5, 0.2456], ["N", 0.5, 0.8333, 0.2456], ["N", 0.5, 0.3333, 0.2456], ["N", 0.6667, 0.6667, 0.2456], ["N", 0.8333, 1.0, 0.2456], ["N", 0.6667, 0.1667, 0.2456], ["N", 0.8333, 0.5, 0.2456], ["N", 0.0, 0.8333, 0.2456], ["N", 1.0, 0.3333, 0.2456], ["H", 0.3333, 1.0, 0.2684], ["H", 0.1667, 0.1667, 0.2684], ["H", 0.3333, 0.5, 0.2684], ["H", 0.5, 0.8333, 0.2684], ["H", 0.6667, 0.6667, 0.2684], ["H", 0.6667, 0.1667, 0.2684], ["H", 0.8333, 0.5, 0.2684], ["H", 0.0, 0.8333, 0.2684], ["H", 1.0, 0.3333, 0.2684], ["Lu", 0.4566, 0.4598, 0.7434], ["O", 0.0072, 0.9987, 0.6639], ["O", 0.6225, 0.5119, 0.8387], ["O", 0.75, 0.0477, 0.7233], ["O", 0.6078, 0.1047, 0.8564], ["Lu", 0.7035, 0.3292, 0.756], ["Lu", 0.05, 0.7262, 0.8771], ["O", 0.7734, 0.6669, 0.96], ["O", 0.2395, 0.433, 0.8858], ["O", 0.1906, 0.6674, 0.9], ["O", 0.1607, 0.687, 0.8381], ["O", 0.5647, 0.9825, 0.784], ["Lu", 0.5174, 0.6007, 0.8148], ["O", 0.9057, 0.6072, 0.9102], ["O", 0.6246, 0.4245, 0.7263], ["Si", 0.6607, 0.0129, 0.9464], ["Lu", 0.9502, 0.979, 0.8205], ["O", 0.7908, 0.749, 0.8155], ["O", 0.4734, 0.4723, 0.9616], ["O", 0.6871, 0.2769, 0.8019], ["O", 0.3963, 0.0015, 0.896], ["O", 0.5909, 0.6495, 0.7711], ["Si", 0.3556, 0.3815, 0.8846], ["Si", 0.5138, 0.6597, 0.6797], ["O", 0.8534, 0.5264, 0.7738], ["Lu", 0.3554, 0.8401, 0.6941], ["O", 0.7759, 0.2923, 0.7123], ["O", 0.7627, 0.7442, 0.8729], ["O", 0.0991, 0.9309, 0.9052], ["O", 0.6568, 0.8036, 0.6681], ["O", 0.2985, 0.9129, 0.7717], ["Lu", 0.1523, 0.1261, 0.9401], ["Lu", 0.2025, 0.8717, 0.8139], ["Lu", 0.8012, 0.5128, 0.6902], ["O", 0.3729, 0.3181, 0.8533], ["Lu", 0.5252, 0.286, 0.826], ["O", 0.1499, 0.3087, 0.9568], ["Lu", 0.2288, 0.0763, 0.8681], ["O", 0.3033, 0.5041, 0.8269], ["O", 0.4532, 0.865, 0.7362], ["Lu", 0.7245, 0.1112, 0.8171], ["O", 0.321, 0.8793, 0.6511], ["Lu", 0.8187, 0.7009, 0.7676], ["O", 0.4723, 0.7458, 0.9013], ["O", 0.2153, 0.8885, 0.7163], ["Lu", 0.9581, 0.5036, 0.8127], ["O", 0.7957, 0.1481, 0.9592], ["O", 0.0427, 0.8284, 0.7785], ["Lu", 0.943, 0.0933, 0.7508], ["Lu", 0.6272, 0.8483, 0.7529], ["Lu", 0.313, 0.6452, 0.8617], ["O", 0.4936, 0.1306, 0.7455], ["Lu", 0.6586, 0.8643, 0.8738], ["O", 0.3323, 0.2451, 0.722], ["Lu", 0.4979, 0.3232, 0.9354], ["O", 0.6688, 0.3438, 0.9602], ["O", 0.0597, 0.0411, 0.7206], ["O", 0.6608, 0.8678, 0.9561], ["O", 0.9358, 0.3116, 0.8264], ["O", 0.511, 0.9899, 0.9592], ["Lu", 0.0944, 0.7142, 0.7453], ["O", 0.883, 0.5982, 0.8458], ["Lu", 0.9907, 0.2503, 0.8649], ["Si", 0.4567, 0.979, 0.7596], ["Lu", 0.0163, 0.3786, 0.6927], ["O", 0.1076, 0.1145, 0.7824], ["Lu", 0.5385, 0.6527, 0.9361], ["O", 0.3341, 0.1598, 0.9607], ["Si", 0.1459, 0.4717, 0.7523], ["O", 0.8308, 0.6808, 0.6646], ["O", 0.556, 0.0572, 0.6875], ["O", 0.3418, 0.1622, 0.6634], ["Lu", 0.1453, 0.4719, 0.9298], ["O", 0.4987, 0.5176, 0.6658], ["O", 0.6467, 0.3466, 0.6646], ["O", 0.8323, 0.1748, 0.6698], ["O", 0.5159, 0.6531, 0.7156], ["O", 0.444, 0.3618, 0.7908], ["O", 0.5201, 0.7671, 0.8395], ["O", 0.616, 0.2598, 0.9029], ["O", 0.9611, 0.3424, 0.9032], ["Si", 0.7703, 0.6523, 0.8455], ["O", 0.169, 0.8172, 0.9588], ["Lu", 0.1797, 0.172, 0.6847], ["O", 0.9757, 0.5093, 0.6669], ["Lu", 0.8857, 0.847, 0.6962], ["O", 0.8141, 0.0102, 0.7888], ["O", 0.1478, 0.3327, 0.6673], ["Lu", 0.9721, 0.7816, 0.94], ["O", 0.9981, 0.4861, 0.9585], ["O", 0.9839, 0.966, 0.9613], ["O", 0.2935, 0.2363, 0.9045], ["O", 0.11, 0.5566, 0.7769], ["O", 0.8286, 0.0412, 0.8518], ["Lu", 0.2198, 0.0497, 0.7488], ["Lu", 0.3315, 0.828, 0.9294], ["O", 0.4963, 0.4867, 0.9026], ["Si", 0.5632, 0.1032, 0.8905], ["O", 0.0704, 0.8937, 0.8445], ["Lu", 0.2407, 0.3052, 0.8087], ["O", 0.3443, 0.0786, 0.8288], ["O", 0.0178, 0.3166, 0.7411], ["O", 0.9116, 0.6848, 0.7225], ["O", 0.3799, 0.6773, 0.6683], ["O", 0.1079, 0.163, 0.8455], ["O", 0.8145, 0.8585, 0.7402], ["Lu", 0.4968, 0.2247, 0.6971], ["O", 0.3416, 0.6535, 0.9561], ["Lu", 0.8289, 0.4026, 0.9262], ["Si", 0.7201, 0.1322, 0.6976], ["O", 0.1602, 0.5656, 0.7218], ["O", 0.2683, 0.4432, 0.7632], ["O", 0.6503, 0.0318, 0.9097]]}, "structure_after_r2scan": {"lattice_angstrom": [[9.567, 5.524, 0.0], [-9.567, 5.524, 0.0], [0.0, 0.0, 44.896]], "sites_fractional": [["Ga", 0.9987, 0.5045, 0.6255], ["Ga", 0.1856, 0.843, 0.623], ["Ga", 0.0058, 0.002, 0.624], ["Ga", 0.167, 0.3388, 0.6253], ["Ga", 0.3401, 0.6726, 0.6268], ["Ga", 0.3394, 0.1725, 0.6226], ["Ga", 0.5037, 0.5031, 0.6245], ["Ga", 0.6709, 0.8339, 0.626], ["Ga", 0.4825, 0.9918, 0.624], ["Ga", 0.6654, 0.3359, 0.6247], ["Ga", 0.8372, 0.6717, 0.6242], ["Ga", 0.8314, 0.1664, 0.627], ["N", 0.17, 0.6655, 0.6114], ["N", 0.3357, 0.0122, 0.606], ["N", 0.17, 0.1739, 0.6108], ["N", 0.3346, 0.5036, 0.6113], ["N", 0.5054, 0.8362, 0.6111], ["N", 0.5033, 0.3398, 0.6095], ["N", 0.6703, 0.6703, 0.61], ["N", 0.8356, 0.0022, 0.6121], ["N", 0.6613, 0.1622, 0.6131], ["N", 0.8338, 0.5022, 0.6104], ["N", 0.0102, 0.8359, 0.6109], ["N", 0.9967, 0.3343, 0.612], ["Ga", 0.1672, 0.6658, 0.5675], ["Ga", 0.3337, 0.0016, 0.5647], ["Ga", 0.1675, 0.168, 0.5672], ["Ga", 0.3334, 0.5006, 0.5677], ["Ga", 0.5008, 0.8333, 0.5675], ["Ga", 0.5005, 0.3344, 0.5667], ["Ga", 0.6669, 0.6671, 0.5671], ["Ga", 0.8329, 0.0001, 0.5678], ["Ga", 0.6657, 0.1657, 0.5682], ["Ga", 0.8335, 0.5004, 0.5672], ["Ga", 0.0016, 0.8335, 0.5673], ["Ga", 0.9995, 0.3334, 0.5679], ["N", 0.0, 0.5, 0.5528], ["N", 0.1667, 0.8333, 0.5528], ["N", 0.0, 0.0, 0.5528], ["N", 0.1667, 0.3333, 0.5528], ["N", 0.3333, 0.6667, 0.5528], ["N", 0.3333, 0.1667, 0.5528], ["N", 0.5, 0.5, 0.5528], ["N", 0.6667, 0.8333, 0.5528], ["N", 0.5, 0.0, 0.5528], ["N", 0.6667, 0.3333, 0.5528], ["N", 0.8333, 0.6667, 0.5528], ["N", 0.8333, 0.1667, 0.5528], ["Ga", 0.0, 0.5, 0.5092], ["Ga", 0.1667, 0.8333, 0.5092], ["Ga", 0.0, 0.0, 0.5092], ["Ga", 0.1667, 0.3333, 0.5092], ["Ga", 0.3333, 0.6667, 0.5092], ["Ga", 0.3333, 0.1667, 0.5092], ["Ga", 0.5, 0.5, 0.5092], ["Ga", 0.6667, 0.8333, 0.5092], ["Ga", 0.5, 0.0, 0.5092], ["Ga", 0.6667, 0.3333, 0.5092], ["Ga", 0.8333, 0.6667, 0.5092], ["Ga", 0.8333, 0.1667, 0.5092], ["N", 0.1667, 0.6667, 0.495], ["N", 0.3333, 1.0, 0.495], ["N", 0.1667, 0.1667, 0.495], ["N", 0.3333, 0.5, 0.495], ["N", 0.5, 0.8333, 0.495], ["N", 0.5, 0.3333, 0.495], ["N", 0.6667, 0.6667, 0.495], ["N", 0.8333, 1.0, 0.495], ["N", 0.6667, 0.1667, 0.495], ["N", 0.8333, 0.5, 0.495], ["N", 0.0, 0.8333, 0.495], ["N", 1.0, 0.3333, 0.495], ["Ga", 0.1667, 0.6667, 0.4514], ["Ga", 0.3333, 1.0, 0.4514], ["Ga", 0.1667, 0.1667, 0.4514], ["Ga", 0.3333, 0.5, 0.4514], ["Ga", 0.5, 0.8333, 0.4514], ["Ga", 0.5, 0.3333, 0.4514], ["Ga", 0.6667, 0.6667, 0.4514], ["Ga", 0.8333, 1.0, 0.4514], ["Ga", 0.6667, 0.1667, 0.4514], ["Ga", 0.8333, 0.5, 0.4514], ["Ga", 0.0, 0.8333, 0.4514], ["Ga", 1.0, 0.3333, 0.4514], ["N", 0.0, 0.5, 0.4371], ["N", 0.1667, 0.8333, 0.4371], ["N", 0.0, 0.0, 0.4371], ["N", 0.1667, 0.3333, 0.4371], ["N", 0.3333, 0.6667, 0.4371], ["N", 0.3333, 0.1667, 0.4371], ["N", 0.5, 0.5, 0.4371], ["N", 0.6667, 0.8333, 0.4371], ["N", 0.5, 0.0, 0.4371], ["N", 0.6667, 0.3333, 0.4371], ["N", 0.8333, 0.6667, 0.4371], ["N", 0.8333, 0.1667, 0.4371], ["Ga", 0.0, 0.5, 0.3935], ["Ga", 0.1667, 0.8333, 0.3935], ["Ga", 0.0, 0.0, 0.3935], ["Ga", 0.1667, 0.3333, 0.3935], ["Ga", 0.3333, 0.6667, 0.3935], ["Ga", 0.3333, 0.1667, 0.3935], ["Ga", 0.5, 0.5, 0.3935], ["Ga", 0.6667, 0.8333, 0.3935], ["Ga", 0.5, 0.0, 0.3935], ["Ga", 0.6667, 0.3333, 0.3935], ["Ga", 0.8333, 0.6667, 0.3935], ["Ga", 0.8333, 0.1667, 0.3935], ["N", 0.1667, 0.6667, 0.3793], ["N", 0.3333, 1.0, 0.3793], ["N", 0.1667, 0.1667, 0.3793], ["N", 0.3333, 0.5, 0.3793], ["N", 0.5, 0.8333, 0.3793], ["N", 0.5, 0.3333, 0.3793], ["N", 0.6667, 0.6667, 0.3793], ["N", 0.8333, 1.0, 0.3793], ["N", 0.6667, 0.1667, 0.3793], ["N", 0.8333, 0.5, 0.3793], ["N", 0.0, 0.8333, 0.3793], ["N", 1.0, 0.3333, 0.3793], ["H", 0.3333, 1.0, 0.3566], ["H", 0.1667, 0.1667, 0.3566], ["H", 0.3333, 0.5, 0.3566], ["H", 0.5, 0.8333, 0.3566], ["H", 0.6667, 0.6667, 0.3566], ["H", 0.6667, 0.1667, 0.3566], ["H", 0.8333, 0.5, 0.3566], ["H", 0.0, 0.8333, 0.3566], ["H", 1.0, 0.3333, 0.3566], ["Ga", 0.0008, 0.4989, 0.9992], ["Ga", 0.167, 0.8272, 1.0], ["Ga", 0.9952, 0.9915, 0.001], ["Ga", 0.1635, 0.3276, 0.9985], ["Ga", 0.3336, 0.6615, 0.9984], ["Ga", 0.3346, 0.1631, 0.0021], ["Ga", 0.4927, 0.4917, 0.0019], ["Ga", 0.6675, 0.8373, 0.0002], ["Ga", 0.4998, 0.9998, 0.0013], ["Ga", 0.6697, 0.3348, 0.0008], ["Ga", 0.8171, 0.661, 0.9985], ["Ga", 0.8329, 0.1675, 0.0001], ["N", 0.1689, 0.6626, 0.0141], ["N", 0.3322, 0.9948, 0.0147], ["N", 0.1644, 0.1617, 0.0141], ["N", 0.3268, 0.4942, 0.0143], ["N", 0.4983, 0.8312, 0.0138], ["N", 0.5008, 0.3299, 0.0156], ["N", 0.6573, 0.6664, 0.0147], ["N", 0.8327, 0.0001, 0.0144], ["N", 0.666, 0.1658, 0.0148], ["N", 0.8353, 0.5037, 0.0139], ["N", 0.9954, 0.8236, 0.0137], ["N", 0.9988, 0.3304, 0.0139], ["Ga", 0.1672, 0.6658, 0.0574], ["Ga", 0.3331, 0.999, 0.0581], ["Ga", 0.1662, 0.1667, 0.0576], ["Ga", 0.3318, 0.4994, 0.0576], ["Ga", 0.4993, 0.8323, 0.0576], ["Ga", 0.5005, 0.333, 0.0585], ["Ga", 0.6659, 0.667, 0.058], ["Ga", 0.8332, 0.0002, 0.0579], ["Ga", 0.6667, 0.1669, 0.058], ["Ga", 0.8344, 0.5014, 0.0573], ["Ga", 0.9993, 0.8312, 0.0573], ["Ga", 0.0002, 0.3332, 0.0574], ["N", 0.0, 0.5, 0.0721], ["N", 0.1667, 0.8333, 0.0721], ["N", 0.0, 0.0, 0.0721], ["N", 0.1667, 0.3333, 0.0721], ["N", 0.3333, 0.6667, 0.0721], ["N", 0.3333, 0.1667, 0.0721], ["N", 0.5, 0.5, 0.0721], ["N", 0.6667, 0.8333, 0.0721], ["N", 0.5, 0.0, 0.0721], ["N", 0.6667, 0.3333, 0.0721], ["N", 0.8333, 0.6667, 0.0721], ["N", 0.8333, 0.1667, 0.0721], ["Ga", 0.0, 0.5, 0.1157], ["Ga", 0.1667, 0.8333, 0.1157], ["Ga", 0.0, 0.0, 0.1157], ["Ga", 0.1667, 0.3333, 0.1157], ["Ga", 0.3333, 0.6667, 0.1157], ["Ga", 0.3333, 0.1667, 0.1157], ["Ga", 0.5, 0.5, 0.1157], ["Ga", 0.6667, 0.8333, 0.1157], ["Ga", 0.5, 0.0, 0.1157], ["Ga", 0.6667, 0.3333, 0.1157], ["Ga", 0.8333, 0.6667, 0.1157], ["Ga", 0.8333, 0.1667, 0.1157], ["N", 0.1667, 0.6667, 0.13], ["N", 0.3333, 1.0, 0.13], ["N", 0.1667, 0.1667, 0.13], ["N", 0.3333, 0.5, 0.13], ["N", 0.5, 0.8333, 0.13], ["N", 0.5, 0.3333, 0.13], ["N", 0.6667, 0.6667, 0.13], ["N", 0.8333, 1.0, 0.13], ["N", 0.6667, 0.1667, 0.13], ["N", 0.8333, 0.5, 0.13], ["N", 0.0, 0.8333, 0.13], ["N", 1.0, 0.3333, 0.13], ["Ga", 0.1667, 0.6667, 0.1735], ["Ga", 0.3333, 1.0, 0.1735], ["Ga", 0.1667, 0.1667, 0.1735], ["Ga", 0.3333, 0.5, 0.1735], ["Ga", 0.5, 0.8333, 0.1735], ["Ga", 0.5, 0.3333, 0.1735], ["Ga", 0.6667, 0.6667, 0.1735], ["Ga", 0.8333, 1.0, 0.1735], ["Ga", 0.6667, 0.1667, 0.1735], ["Ga", 0.8333, 0.5, 0.1735], ["Ga", 0.0, 0.8333, 0.1735], ["Ga", 1.0, 0.3333, 0.1735], ["N", 0.0, 0.5, 0.1878], ["N", 0.1667, 0.8333, 0.1878], ["N", 0.0, 0.0, 0.1878], ["N", 0.1667, 0.3333, 0.1878], ["N", 0.3333, 0.6667, 0.1878], ["N", 0.3333, 0.1667, 0.1878], ["N", 0.5, 0.5, 0.1878], ["N", 0.6667, 0.8333, 0.1878], ["N", 0.5, 0.0, 0.1878], ["N", 0.6667, 0.3333, 0.1878], ["N", 0.8333, 0.6667, 0.1878], ["N", 0.8333, 0.1667, 0.1878], ["Ga", 0.0, 0.5, 0.2314], ["Ga", 0.1667, 0.8333, 0.2314], ["Ga", 0.0, 0.0, 0.2314], ["Ga", 0.1667, 0.3333, 0.2314], ["Ga", 0.3333, 0.6667, 0.2314], ["Ga", 0.3333, 0.1667, 0.2314], ["Ga", 0.5, 0.5, 0.2314], ["Ga", 0.6667, 0.8333, 0.2314], ["Ga", 0.5, 0.0, 0.2314], ["Ga", 0.6667, 0.3333, 0.2314], ["Ga", 0.8333, 0.6667, 0.2314], ["Ga", 0.8333, 0.1667, 0.2314], ["N", 0.1667, 0.6667, 0.2456], ["N", 0.3333, 1.0, 0.2456], ["N", 0.1667, 0.1667, 0.2456], ["N", 0.3333, 0.5, 0.2456], ["N", 0.5, 0.8333, 0.2456], ["N", 0.5, 0.3333, 0.2456], ["N", 0.6667, 0.6667, 0.2456], ["N", 0.8333, 1.0, 0.2456], ["N", 0.6667, 0.1667, 0.2456], ["N", 0.8333, 0.5, 0.2456], ["N", 0.0, 0.8333, 0.2456], ["N", 1.0, 0.3333, 0.2456], ["H", 0.3333, 1.0, 0.2684], ["H", 0.1667, 0.1667, 0.2684], ["H", 0.3333, 0.5, 0.2684], ["H", 0.5, 0.8333, 0.2684], ["H", 0.6667, 0.6667, 0.2684], ["H", 0.6667, 0.1667, 0.2684], ["H", 0.8333, 0.5, 0.2684], ["H", 0.0, 0.8333, 0.2684], ["H", 1.0, 0.3333, 0.2684], ["Lu", 0.4758, 0.4641, 0.7439], ["O", 0.0237, 0.0053, 0.6641], ["O", 0.6438, 0.5118, 0.8398], ["O", 0.7705, 0.0515, 0.7231], ["O", 0.6264, 0.123, 0.8557], ["Lu", 0.7196, 0.3335, 0.7564], ["Lu", 0.069, 0.7239, 0.8775], ["O", 0.7753, 0.6775, 0.9589], ["O", 0.2582, 0.4325, 0.886], ["O", 0.2109, 0.6676, 0.9004], ["O", 0.1834, 0.6884, 0.839], ["O", 0.5915, 0.9985, 0.7839], ["Lu", 0.5424, 0.6038, 0.8154], ["O", 0.9221, 0.6061, 0.9109], ["O", 0.6425, 0.4287, 0.7261], ["Si", 0.6681, 0.0163, 0.9462], ["Lu", 0.9729, 0.9811, 0.8212], ["O", 0.8124, 0.749, 0.8165], ["O", 0.4796, 0.4712, 0.9617], ["O", 0.7266, 0.296, 0.8032], ["O", 0.4098, 0.0008, 0.8946], ["O", 0.6124, 0.6541, 0.7713], ["Si", 0.375, 0.3816, 0.885], ["Si", 0.5234, 0.6608, 0.6799], ["O", 0.8774, 0.533, 0.772], ["Lu", 0.3728, 0.8439, 0.6948], ["O", 0.7922, 0.2947, 0.7128], ["O", 0.7874, 0.7447, 0.8741], ["O", 0.1132, 0.9307, 0.9057], ["O", 0.6635, 0.8055, 0.6678], ["O", 0.32, 0.9165, 0.7724], ["Lu", 0.1609, 0.1287, 0.9397], ["Lu", 0.2216, 0.8709, 0.8145], ["Lu", 0.8165, 0.5181, 0.6907], ["O", 0.3958, 0.3172, 0.8541], ["Lu", 0.5506, 0.2856, 0.8275], ["O", 0.1585, 0.3093, 0.9572], ["Lu", 0.2506, 0.0746, 0.8689], ["O", 0.3295, 0.5053, 0.8277], ["O", 0.4755, 0.8726, 0.7366], ["Lu", 0.7502, 0.1177, 0.8182], ["O", 0.3278, 0.8816, 0.6519], ["Lu", 0.8394, 0.706, 0.768], ["O", 0.496, 0.7431, 0.9014], ["O", 0.2343, 0.8914, 0.7173], ["Lu", 0.968, 0.4964, 0.8123], ["O", 0.8018, 0.1538, 0.9589], ["O", 0.0626, 0.8333, 0.7791], ["Lu", 0.9634, 0.0971, 0.7517], ["Lu", 0.6475, 0.8541, 0.7539], ["Lu", 0.3357, 0.6464, 0.862], ["O", 0.5106, 0.1363, 0.7459], ["Lu", 0.681, 0.8625, 0.8747], ["O", 0.3502, 0.2501, 0.7226], ["Lu", 0.5073, 0.3211, 0.9362], ["O", 0.6821, 0.3516, 0.9606], ["O", 0.0791, 0.0433, 0.7214], ["O", 0.6687, 0.8731, 0.9566], ["O", 0.963, 0.3124, 0.8268], ["O", 0.5185, 0.995, 0.9588], ["Lu", 0.1105, 0.7147, 0.7459], ["O", 0.9039, 0.5968, 0.8462], ["Lu", 0.0161, 0.2539, 0.8658], ["Si", 0.4775, 0.9858, 0.7601], ["Lu", 0.029, 0.3819, 0.6936], ["O", 0.1276, 0.1178, 0.7831], ["Lu", 0.5652, 0.6546, 0.9368], ["O", 0.3399, 0.1588, 0.9611], ["Si", 0.1644, 0.4738, 0.7531], ["O", 0.8419, 0.6843, 0.6647], ["O", 0.5719, 0.0613, 0.6879], ["O", 0.3546, 0.167, 0.6634], ["Lu", 0.1629, 0.4766, 0.9302], ["O", 0.5072, 0.5188, 0.6655], ["O", 0.6605, 0.3523, 0.6648], ["O", 0.8445, 0.1783, 0.6695], ["O", 0.5283, 0.6541, 0.7157], ["O", 0.4707, 0.3642, 0.791], ["O", 0.5448, 0.7715, 0.8399], ["O", 0.6271, 0.2587, 0.9041], ["O", 0.9787, 0.3445, 0.9036], ["Si", 0.7919, 0.6517, 0.8464], ["O", 0.1748, 0.8161, 0.959], ["Lu", 0.1956, 0.1791, 0.6857], ["O", 0.9876, 0.5103, 0.6671], ["Lu", 0.9061, 0.852, 0.6969], ["O", 0.8334, 0.0092, 0.7896], ["O", 0.1568, 0.3345, 0.6673], ["Lu", 0.9805, 0.7831, 0.9393], ["O", 0.011, 0.4856, 0.9587], ["O", 0.9908, 0.9689, 0.9606], ["O", 0.3078, 0.2359, 0.9048], ["O", 0.1292, 0.5581, 0.7781], ["O", 0.8485, 0.0447, 0.8529], ["Lu", 0.2405, 0.0541, 0.7499], ["Lu", 0.3405, 0.8291, 0.9303], ["O", 0.5156, 0.4851, 0.9031], ["Si", 0.5773, 0.1056, 0.89], ["O", 0.0902, 0.8931, 0.8454], ["Lu", 0.2672, 0.305, 0.8098], ["O", 0.3625, 0.0818, 0.8282], ["O", 0.035, 0.3192, 0.742], ["O", 0.9318, 0.6917, 0.7222], ["O", 0.3879, 0.6771, 0.6684], ["O", 0.1301, 0.1631, 0.8462], ["O", 0.8328, 0.8622, 0.7403], ["Lu", 0.5119, 0.2282, 0.6972], ["O", 0.3508, 0.6585, 0.9566], ["Lu", 0.8423, 0.3998, 0.9266], ["Si", 0.7361, 0.1345, 0.6979], ["O", 0.1771, 0.5674, 0.7226], ["O", 0.2873, 0.4451, 0.7637], ["O", 0.6605, 0.0319, 0.9092]]}, "definitions": "The barrier for holes is the channel's valence edge less the insulator's, and that for electrons is the insulator's conduction edge less the channel's. By our own rule, the glass's valence edge passes over one filled level for every 20 anions, which in oxides usually puts it 0.2 to 0.7 eV under the highest, and with nitrogen can put it further. Its conduction edge passes over up to as many empty levels that are spread over fewer than ten atoms.", "run_times": ["r²SCAN and HSE06 on the channel's crystal (4 atoms): 11 s on 16 vCPUs (Intel Xeon).", "melt, quench and vibrations of the glass with PET-MAD, 6 runs (104 atoms): 1,004 to 2,505 s each on 4 vCPUs (AMD EPYC, Intel Xeon).", "r²SCAN relaxation of the glass in the DFT code, 6 runs (104 atoms): 158 to 762 s each on 16 vCPUs (AMD EPYC, Intel Xeon).", "levels of the glass in the DFT code, once with HSE06 and twice with dielectric-dependent PBE0, 6 runs (104 atoms): 435 to 1,070 s each on 16 vCPUs (AMD EPYC, Intel Xeon).", "melt and quench of the insulator on the channel with PET-MAD, 10 runs (281 atoms): 891 to 1,695 s each on 16 vCPUs (AMD EPYC, Intel Xeon).", "r²SCAN relaxation of the stack in the DFT code, 10 runs (371 atoms): 471 to 1,704 s each on 16 vCPUs (Intel Xeon)."]}